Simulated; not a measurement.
{"formula": "MnPaI6", "space_group": "C2/m", "property": "band gap", "method": {"name": "HSE06, without phonons or spin–orbit coupling", "program": "dft", "known_error": "We have no test on such magnets, and in our tests on four magnetic dioxides of actinides HSE06 missed the measured gap by 0.3 eV on average."}, "notes": ["Excitations within a partly filled d shell can absorb light far below this gap.", "Spin–orbit coupling, which is left out, splits a partly filled f shell, and may change this gap markedly.", "Coordinates of k are in the reciprocal axes of the conventional cell.", "The remaining notes are on the crystal's structure and ground state.", "Few compounds of Pa have been made, so a missing competing phase is likelier than usual.", "A partly filled 5f shell has several states in r²SCAN, and a calculation can end in one that is up to 0.1 eV per atom above the lowest, with another gap and another ranking of the magnetic orders.", "r²SCAN puts the filled 5f levels of protactinium too high and the empty ones too low, so the real gap may be much wider than r²SCAN's, as it was by 1.5 to 2 eV in our tests of three dioxides.", "r²SCAN+U+rVV10 can choose the wrong magnetic order, or give one to a crystal that really has none."], "caution": "The crystal's structure or ground state is in some doubt; see the notes after the results.", "structure": {"cell": {"a": 7.305, "b": 12.788, "c": 7.31, "beta": 109.58}, "sites": [["Mn", "2a", 0, 0, 0], ["Pa", "2d", 0, 0.5, 0.5], ["I", "4i", 0.2509, 0, 0.7524], ["I", "8j", 0.2361, 0.1639, 0.2396]], "relaxed_in": "r²SCAN+U+rVV10 (U = 1.7 eV on Mn)", "starting_structure": "a calculated one from the Alexandria database"}, "values": {"band_gap_eV": 2.95, "gap_type": "direct", "valence_top_at": "zone-boundary point k = (0, 1, 0)", "conduction_bottom_at": "zone-boundary point k = (0, 1, 0)", "least_direct_gap_eV": 2.95, "band_gap_with_spin_orbit_eV": null, "sizes_of_the_largest_moments_within_atomic_spheres_μB": {"Mn": 4.62, "Pa": 1.02}}, "ground_state": {"method": "r²SCAN+U+rVV10", "program": "dft", "energy_above_hull_meV_per_atom": 30, "band_gap_eV": 1.04, "band_gap_with_spin_orbit_eV": 0.87, "magnetic_order": "ferromagnetic", "kind_of_order_is_decided_in_this_method": false}, "notes_on_the_results": {"notes": ["Both edges belong to the majority spin.", "The valence bands are as high at the zone-boundary point k = (0.5, 0.5, 0), to within 0.01 eV.", "HSE06 with spin–orbit coupling isn't set up here for magnets. The change that the coupling makes in r²SCAN+U+rVV10 would leave a gap of 2.79 eV, but what it does to this partly filled shell there needn't hold in HSE06.", "The remaining notes are on the crystal's structure and ground state.", "The ground state's moments on protactinium are the spins alone, without the orbital moments that spin–orbit coupling brings. The real moments on protactinium, and their order, may be quite different, or they may vanish.", "The magnetic order is undecided, since the lowest states are too close to rank with confidence."]}, "run_times": {"this_property": ["HSE06 single point with band energies, 2 runs (8 atoms, 3×3×3 k-mesh, bands at 6 k-points, spin-polarised): 1.9 to 2.2 min each on 16 vCPUs (AMD EPYC).", "PBEsol+U single point, 2 runs (8 atoms, 8 k-points, spin-polarised): 16 to 93 s each on 4 vCPUs (Intel Xeon).", "PBEsol+U search for the lowest filling of the orbitals (8 atoms, 8 k-points, spin-polarised, light settings): 2.0 min on 4 vCPUs (Intel Xeon).", "Together these used 81 vCPU-minutes."]}}